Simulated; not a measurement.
{"formula": "KTl2SrBr5", "space_group": "Cmc2_1", "property": "electric field gradients and quadrupole couplings", "method": {"name": "r²SCAN+rVV10", "program": "dft", "known_error": "In our tests on 74 crystals, 83 quadrupole couplings of various elements lay typically 10% from the measured ones, and within 25% four times in five, though small ones can be far off."}, "notes": ["The gradients are for atoms at rest. Vzz is the tensor's principal value of largest size. A coupling is the size of eQVzz/h, for the isotope's tabulated quadrupole moment Q (Stone, IAEA, INDC(NDS)-0833, 2021). A site's number counts its element's sites in the structure's order.", "Spin–orbit coupling is left out, which can move the gradients at and beside Tl. In our tests it moved some heavy elements' by next to nothing, and Bi's in Bi₂Se₃ by over half.", "We haven't compared a gradient at Tl1 and Tl2 with measurement, so the known error doesn't cover it.", "The remaining notes are on the crystal's structure and ground state.", "Without spin–orbit coupling, the gap in r²SCAN+rVV10 of a halide of Tl or Pb is typically about 10% too narrow.", "With spin–orbit coupling a gap in r²SCAN+rVV10 is usually too narrow, so it needn't be nearer the real one than the gap without."], "caution": "Some of these results are doubtful; see the notes after them.", "values": {"sites": {"K": {"Vzz_1e21_V_per_m2": -2.05, "asymmetry": 0.81, "isotope": "39K", "quadrupole_coupling_size_MHz": 2.99, "highest_NQR_line_MHz": 1.65}, "Tl1": {"Vzz_1e21_V_per_m2": -7.26, "asymmetry": 0.52}, "Tl2": {"Vzz_1e21_V_per_m2": 6.84, "asymmetry": 0.77}, "Sr": {"Vzz_1e21_V_per_m2": 1.67, "asymmetry": 0.23, "isotope": "87Sr", "quadrupole_coupling_size_MHz": 12.3, "highest_NQR_line_MHz": 2.04}, "Br1": {"Vzz_1e21_V_per_m2": -9.37, "asymmetry": 0.05, "Vzz_axis": "towards a neighbouring K", "isotope": "79Br", "quadrupole_coupling_size_MHz": 70.0, "highest_NQR_line_MHz": 35.0}, "Br2": {"Vzz_1e21_V_per_m2": 1.75, "asymmetry": 0.71, "Vzz_axis": "at 82° to its shortest bond (to Sr)", "isotope": "79Br", "quadrupole_coupling_size_MHz": 13.0, "highest_NQR_line_MHz": 7.05}, "Br3": {"Vzz_1e21_V_per_m2": 1.24, "asymmetry": 0.43, "Vzz_axis": "along a", "isotope": "79Br", "quadrupole_coupling_size_MHz": 9.22, "highest_NQR_line_MHz": 4.75}, "Br4": {"Vzz_1e21_V_per_m2": -4.92, "asymmetry": 0.04, "Vzz_axis": "at 58° to its shortest bond (to Sr)", "isotope": "79Br", "quadrupole_coupling_size_MHz": 36.8, "highest_NQR_line_MHz": 18.4}, "Br5": {"Vzz_1e21_V_per_m2": -8.62, "asymmetry": 0.58, "Vzz_axis": "along a", "isotope": "79Br", "quadrupole_coupling_size_MHz": 64.3, "highest_NQR_line_MHz": 33.9}}}, "structure": {"cell": {"a": 4.467, "b": 19.394, "c": 15.277}, "sites": [["K", "4a", 0, 0.0517, 0], ["Tl", "4a", 0, 0.3667, 0.154], ["Tl", "4a", 0, 0.4279, 0.7942], ["Sr", "4a", 0, 0.2599, 0.406], ["Br", "4a", 0, 0.0117, 0.6849], ["Br", "4a", 0, 0.1094, 0.4537], ["Br", "4a", 0, 0.2148, 0.0379], ["Br", "4a", 0, 0.251, 0.7684], ["Br", "4a", 0, 0.4121, 0.3656]], "relaxed_in": "r²SCAN+rVV10", "starting_structure": "a calculated one from the Alexandria database"}, "ground_state": {"method": "r²SCAN+rVV10", "program": "dft", "energy_above_hull_meV_per_atom": 75, "magnetic_order": "none"}, "notes_on_the_results": {"notes": ["By Löwdin's projections, Br1's p orbital along the axis of Vzz holds 1.90 electrons, and the two across it 1.78 each on average; Br4's p orbital along the axis of Vzz holds 1.84 electrons, and the two across it 1.80 each on average; Br5's p orbital along the axis of Vzz holds 1.91 electrons, and the two across it 1.82 each on average. These counts move charge from anions to cations, so they compare only between sites with like neighbours, and to about 0.03 electron. In our tests an imbalance of under 0.2 electron followed the gradient poorly.", "Where the asymmetry is near 1, Vzz's sign and axis say little.", "The remaining notes are on the crystal's structure and ground state.", "The crystal's relaxation moved far from the starting structure."]}, "run_times": {"this_property": ["r²SCAN+rVV10 single point with electric field gradients (18 atoms, 80 k-points): 33 s on 16 vCPUs (Intel Xeon).", "r²SCAN+rVV10 single point (18 atoms, 80 k-points): 29 s on 16 vCPUs (Intel Xeon).", "Together these used 17 vCPU-minutes."]}}